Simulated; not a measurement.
{"formula": "Sr2SnSeS3", "space_group": "Ama2", "property": "Seebeck coefficient against doping and temperature", "of": {"carriers": "electrons"}, "method": {"name": "Boltzmann equation at a constant relaxation time, on r²SCAN's bands with spin–orbit coupling and without rVV10", "program": "The DFT code and BoltzTraP2 26.3.1", "known_error": "In our only tests with gaps over 1 eV in r²SCAN, on three oxides and TiCoSb, whose gaps reach 2.2 eV, it fell short of all 14 measured coefficients, typically by a third. Our checks add no k-points between the lines that a note describes, so a value can occasionally be off by several times what they show, above all where many bands cross near an edge, as in a supercell."}, "notes": ["Each mass is that of one parabolic band with as many electrons and the same conductivity or Seebeck coefficient.", "The values without an axis are for grains of all orientations side by side.", "While one sign of carrier conducts, the coefficient depends on how the relaxation time changes with energy, and not on its length. The second set of values has scattering in proportion to the density of states, which in doped crystals missed measurements by more, nearly always falling short, and sometimes had the wrong sign.", "Doping only moves the Fermi level in the static crystal's bands, which is crude at 10²¹ per cm³. Phonon drag and polarons are left out, and whether the crystal can be so doped or so heated isn't calculated.", "The remaining notes are on the crystal's structure and ground state.", "The gap in r²SCAN+rVV10 is typically 20 to 30% too narrow, by our tests."], "structure": {"cell": {"a": 9.982, "b": 10.459, "c": 7.426}, "sites": [["Sr", "4a", 0, 0, 0], ["Sr", "4b", 0.25, 0.1976, 0.4287], ["Sn", "4b", 0.25, 0.2711, 0.9441], ["Se", "4b", 0.25, 0.0567, 0.7784], ["S", "4b", 0.25, 0.4383, 0.7232], ["S", "8c", 0.0549, 0.2684, 0.1337]], "relaxed_in": "r²SCAN+rVV10", "starting_structure": "a calculated one, made by putting other elements into a structure from the Materials Project or the Crystallography Open Database and relaxing it with the learned potential PET-OMat"}, "values": {"net_doping_per_cm3": [1e+18, 1e+19, 1e+20, 1e+21], "seebeck_coefficient_microvolt_per_K": {"300 K": [-402, -213, -84, -56], "600 K": [-556, -362, -193, -85], "900 K": [-658, -461, -271, -111]}, "seebeck_coefficient_with_scattering_by_density_of_states_microvolt_per_K": {"300 K": [-343, -155, -10, 110], "600 K": [-470, -274, -95, 57], "900 K": [-565, -367, -174, 5]}, "seebeck_coefficient_by_axis_microvolt_per_K": {"a": {"300 K": [-399, -210, -76, -18], "600 K": [-540, -345, -172, -53], "900 K": [-637, -439, -248, -86]}, "b": {"300 K": [-402, -213, -92, -82], "600 K": [-571, -377, -212, -105], "900 K": [-675, -478, -288, -125]}, "c": {"300 K": [-403, -215, -85, -47], "600 K": [-555, -361, -190, -79], "900 K": [-656, -458, -268, -108]}}, "conductivity_over_relaxation_time_1e18_per_ohm_m_s": {"300 K": [0.05, 0.48, 3.3, 9.9], "600 K": [0.023, 0.22, 1.7, 7.1], "900 K": [0.01, 0.098, 0.89, 5.1]}, "conductivity_over_relaxation_time_by_axis_1e18_per_ohm_m_s": {"a": {"300 K": [0.045, 0.43, 2.8, 6.4], "600 K": [0.019, 0.18, 1.4, 4.6], "900 K": [0.0076, 0.075, 0.67, 3.3]}, "b": {"300 K": [0.049, 0.47, 3.2, 12], "600 K": [0.023, 0.22, 1.8, 8.9], "900 K": [0.011, 0.11, 1.0, 6.4]}, "c": {"300 K": [0.057, 0.55, 3.9, 11], "600 K": [0.026, 0.25, 2.0, 7.8], "900 K": [0.011, 0.11, 1.0, 5.7]}}, "fermi_level_above_the_conduction_band_bottom_eV": {"300 K": [-0.06, 0.01, 0.12, 0.23], "600 K": [-0.21, -0.09, 0.04, 0.19], "900 K": [-0.42, -0.24, -0.06, 0.14]}, "conductivity_mass_in_electron_masses": {"300 K": [0.56, 0.58, 0.85, 2.9], "600 K": [1.2, 1.3, 1.6, 4.0], "900 K": [2.8, 2.9, 3.2, 5.5]}, "seebeck_mass_in_electron_masses": {"300 K": [0.49, 0.5, 0.64, 1.9], "600 K": [0.82, 0.83, 0.97, 1.5], "900 K": [1.2, 1.2, 1.2, 1.4]}, "highest_power_factor_over_relaxation_time_1e10_W_per_m_K2_s": {"300 K": 3.5, "600 K": 6.9, "900 K": 8.2}, "doping_at_that_power_factor_per_cm3": {"300 K": 6e+20, "600 K": 3e+20, "900 K": 3e+20}, "seebeck_coefficient_at_that_power_factor_microvolt_per_K": {"300 K": -67, "600 K": -144, "900 K": -181}, "with_a_coefficient_of_at_least_100_microvolt_per_K": {"highest_power_factor_over_relaxation_time_1e10_W_per_m_K2_s": {"300 K": 2.5}, "doping_at_that_power_factor_per_cm3": {"300 K": 3e+19}, "seebeck_coefficient_at_that_power_factor_microvolt_per_K": {"300 K": -141}}, "gap_of_these_bands_eV": 2.65}, "ground_state": {"method": "r²SCAN+rVV10", "program": "dft", "energy_above_hull_meV_per_atom": 42, "magnetic_order": "none"}, "notes_on_the_results": {"notes": ["The bands have a gap of 2.65 eV, against a gap of 2.65 eV without spin–orbit coupling.", "Within 0.3 eV of their bottom, the conduction bands have minima at Γ (one valley), at the zone-boundary point k = (0, 0.5, 0.5) (2 valleys, 0.19 eV higher) and at the zone-boundary point k = (0, 1, 0) (one valley, 0.20 eV higher). Here k is in the reciprocal axes of the conventional cell. Valleys with a barrier of under 15 meV between them count as one. Where two bands cross, the interpolation can make the crossing look like a valley.", "The sums count the calculated bands' states within 1.2 eV of the band edges, with BoltzTraP2's limit on the Fermi function's argument (fd._FD_XMAX) set to 60. For the second set, our script finds the mean squared velocity at each energy in bins of 0.005 meV, on up to eight randomly shifted k-meshes.", "BoltzTraP2 interpolated the bands from 283 k-points that symmetry leaves distinct, and misses further points near the edges by about 1 meV. The crystal's lattice planes lie up to 10.0 Å apart, so each k-point near a band edge was put on a line of 12 across the zone, at right angles to those planes. As a check, the sums were repeated with lines of half as many, and with a Fourier series that is smoother from one line to the next, each time with other random shifts. That changes the given tables of Seebeck coefficients and conductivities by 1% or less, with a coefficient's size taken as at least 86 μV/K and at most 500.", "The highest power factor is sought among the dopings of 10¹⁷ to 10²¹ per cm³ that give the coefficient the carriers' own sign, and leave the Fermi level within 0.5 eV of the gap. At 300 K its coefficient is under 100 μV/K in size, so the carriers' own conduction of heat would leave a poor thermoelectric."]}, "run_times": {"this_property": ["r²SCAN single point, 2 runs (14 atoms): 14 s (32 k-points) and 28 s (96 k-points) on 4 vCPUs (AMD EPYC).", "r²SCAN single point with band energies (14 atoms, 32 k-points, bands at 54 k-points): 18 s on 16 vCPUs (AMD EPYC).", "r²SCAN single point with band energies (14 atoms, 32 k-points, bands at 18 k-points): 25 s on 4 vCPUs (AMD EPYC).", "r²SCAN+SOC single point with band energies, 3 runs (14 atoms, 32 k-points): from 29 s (bands at 24 k-points) to 69 s (bands at 92 k-points) on 16 vCPUs (AMD EPYC), summing to 2.1 min.", "r²SCAN+SOC single point with band energies (14 atoms, 32 k-points, bands at 191 k-points): 5.2 min on 16 vCPUs (Intel Xeon).", "BoltzTraP2, band interpolation and Boltzmann transport, 3 runs (14 atoms, 24 bands): from 26 s to 31 s (both of those: 283 irreducible k-points) on 4 vCPUs (AMD EPYC), summing to 83 s.", "BoltzTraP2, band interpolation and search for valleys (14 atoms, 24 bands, 98 irreducible k-points): 3 s on 4 vCPUs (AMD EPYC).", "Together these used 2.2 vCPU-hours."]}}